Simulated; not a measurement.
{"formula": "Ni2Sc2O7", "space_group": "Fd-3m", "property": "spin–orbit splittings at the band edges", "method": {"name": "r²SCAN with spin–orbit coupling", "program": "dft", "known_error": "In our tests on 11 semiconductors with no atom heavier than tellurium, r²SCAN's split-off energies were typically 5% under the measured ones (in Carrier and Wei, arXiv:cond-mat/0403409), while its gaps are usually too narrow, and its spin splittings have had only one test against measurement (Sakano et al., arXiv:1205.3005)."}, "notes": ["The bands, and so the gap, were made self-consistent with spin–orbit coupling, with no atom moved.", "The crystal has an inversion, which with time reversal keeps every level twofold, so no band's spins are split.", "The remaining notes are on the crystal's structure and ground state.", "In a compound of low-spin Fe, Co or Ni without moments, the gap in r²SCAN+U can be too wide as well as too narrow."], "values": {"r²SCAN_gap_without_the_coupling_eV": 1.0, "r²SCAN_gap_with_the_coupling_eV": 1.0, "valence_top_at": "X", "conduction_bottom_at": "Γ", "valence_spin_splitting_meV": 0, "valence_spin_splitting_coefficient_α_eV_Å": 0, "conduction_spin_splitting_meV": 0, "conduction_spin_splitting_coefficient_α_eV_Å": 0}, "structure": {"origin_choice": 2, "cell": {"a": 9.452}, "sites": [["Ni", "16c", 0, 0, 0], ["Sc", "16d", 0.5, 0.5, 0.5], ["O", "8b", 0.375, 0.375, 0.375], ["O", "48f", 0.3351, 0.125, 0.125]], "relaxed_in": "r²SCAN+U (U = 2.4 eV on Ni)", "starting_structure": "a guess, made by putting other elements into another crystal's structure, and relaxing or resizing it with learned potentials"}, "ground_state": {"method": "r²SCAN+U", "program": "dft", "energy_above_hull_meV_per_atom": 43, "magnetic_order": "none"}, "notes_on_the_results": {"notes": ["Without the coupling, neither edge is a threefold level that lies clear of the other bands, so no split-off energy is given."]}, "run_times": {"this_property": ["r²SCAN single point, 2 runs (22 atoms): 5 s (4×4×4 k-mesh) and 8 s (6×6×6 k-mesh) on 4 vCPUs (AMD EPYC).", "r²SCAN single point with band energies, 2 runs (22 atoms, 4×4×4 k-mesh): 9 s (bands at 20 k-points) and 16 s (bands at 5 k-points) on 4 vCPUs.", "r²SCAN+SOC single point with band energies (22 atoms, 4×4×4 k-mesh, with a search for the band edges): 48 s on 16 vCPUs (AMD EPYC).", "Together these used 15 vCPU-minutes."]}}